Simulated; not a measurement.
{"formula": "In3Sn4Te8", "space_group": "C2/m", "property": "plasma frequency and Fermi velocity", "method": {"name": "r²SCAN+rVV10", "program": "The DFT code and BoltzTraP2 26.3.1", "known_error": "In our tests on 28 metals, its plasma frequencies missed the measured ones by 13% in the median and were mostly too high, most of all in the magnets Fe and FeSn, at 1.7 and 2.6 times the measured."}, "notes": ["BoltzTraP2 interpolated the bands from 2431 irreducible k-points. The sums over the Fermi surface are at 300 K, without spin–orbit coupling. The plasma frequency is Drude's, unscreened. All electrons are taken to have one mean free path λ, which isn't calculated. Correlations that make electrons heavier are left out."], "values": {"plasma_frequency_eV": 2.78, "rms_fermi_velocity_1e5_m_per_s": 5.0, "resistivity_times_mean_free_path_1e-16_ohm_m2": 35.4, "lowest_plasma_frequency_eV": 2.5, "highest_plasma_frequency_eV": 2.99, "resistivity_times_mean_free_path_along_best_axis_1e-16_ohm_m2": 31.2, "resistivity_times_mean_free_path_along_worst_axis_1e-16_ohm_m2": 43.2}, "structure": {"cell": {"a": 12.295, "b": 12.337, "c": 8.703, "beta": 134.82}, "sites": [["In", "2a", 0, 0, 0], ["In", "4f", 0.25, 0.25, 0.5], ["Sn", "2b", 0, 0.5, 0], ["Sn", "2c", 0, 0, 0.5], ["Sn", "4e", 0.25, 0.25, 0], ["Te", "4g", 0, 0.2485, 0], ["Te", "4h", 0, 0.2535, 0.5], ["Te", "4i", 0.2512, 0, 0.0066], ["Te", "4i", 0.2517, 0, 0.4956]], "relaxed_in": "r²SCAN+rVV10", "starting_structure": "a calculated one from the Alexandria database"}, "ground_state": {"method": "r²SCAN+rVV10", "program": "dft", "energy_above_hull_meV_per_atom": 45, "magnetic_order": "none"}, "notes_on_the_results": {"notes": ["The plasma frequency is 2.99 eV at 6° from [10−1], 2.82 at 20° from [101] and 2.50 along b, with a root mean square of 2.78. On their own k-mesh, these sums have 0.37 states per eV and atom at the Fermi level.", "The resistivity times λ is 31.2 × 10⁻¹⁶ Ω m² at 5° from [10−1], 33.8 at 21° from [101] and 43.2 along b, with a harmonic mean of 35.4."]}, "run_times": {"this_property": ["r²SCAN+rVV10 single point with band energies, 10 runs (15 atoms, 5×5×5 k-mesh): from 32 s (bands at 366 k-points) to 3.9 min (bands at 1,216 k-points) on 16 vCPUs, summing to 15 min.", "BoltzTraP2, band interpolation and Boltzmann transport, 5 runs (15 atoms, 6 bands): from 3 s (56 irreducible k-points) to 32 s (2,431 irreducible k-points) on 4 vCPUs (AMD EPYC), summing to 50 s.", "Together these used 4.1 vCPU-hours."]}}